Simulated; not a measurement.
{"material": "amorphous Co₇₄B₂₆", "nominal_atomic_percent": {"B": 26.0, "Co": 74.0}, "how_its_cells_were_made": "The learned potential PET-OMat-S 1.0 cooled 4 melts of about 100 atoms (starting temperature 2400 to 2700 K) at 66 to 74 K/ps, with its pressure corrected to DFT's, to 45% of their starting temperature, and then to 300 K in a few ps. VASP, in r²SCAN at one k-point, with collinear spin from a ferromagnetic start, then relaxed each glass's atoms and volume at 0 K. So fast a quench leaves more disorder than a real glass has, and the composition may really crystallise or unmix.", "cell": "Number 3 of 4. One cell's values scatter about the glass's.", "atoms_in_the_cell": {"B": 26, "Co": 74}, "structure": {"method": "A learned potential's quench, relaxed in r²SCAN by VASP.", "cubic_cell_side_angstrom": 9.783, "positions_angstrom": {"B": [[8.06, 8.89, 9.49], [5.25, 8.58, 2.82], [2.06, 6.45, 3.27], [7.97, 5.25, 2.73], [3.04, 8.98, 7.1], [6.73, 3.65, 9.65], [6.33, 9.62, 0.22], [4.61, 9.17, 6.22], [7.11, 4.58, 6.62], [2.78, 3.13, 1.27], [8.74, 9.16, 2.76], [2.34, 1.59, 2.08], [0.25, 8.04, 6.29], [4.52, 5.56, 3.67], [9.12, 2.29, 2.03], [4.78, 2.34, 4.7], [1.9, 6.36, 8.42], [8.65, 6.27, 1.38], [0.25, 3.77, 9.23], [6.51, 6.25, 9.0], [1.37, 4.24, 1.03], [7.23, 7.33, 4.96], [1.27, 0.06, 4.52], [4.96, 5.49, 1.96], [6.14, 1.96, 3.58], [6.91, 0.76, 4.95]], "Co": [[7.92, 5.44, 4.89], [0.69, 8.0, 8.59], [4.49, 8.81, 0.84], [1.1, 0.01, 6.56], [4.81, 3.44, 6.34], [0.37, 1.96, 5.0], [0.95, 4.71, 7.59], [8.61, 7.22, 3.24], [0.48, 5.58, 2.55], [2.29, 0.75, 8.48], [8.38, 1.21, 6.36], [0.39, 2.24, 7.74], [8.41, 2.39, 9.41], [5.76, 1.27, 6.52], [6.6, 8.9, 6.18], [1.98, 7.26, 6.72], [9.17, 9.2, 4.8], [6.96, 6.58, 6.98], [5.44, 4.8, 8.27], [1.84, 9.44, 0.74], [6.97, 8.9, 3.75], [7.0, 8.01, 1.35], [3.23, 9.64, 2.66], [4.26, 2.38, 2.69], [3.24, 5.04, 7.11], [5.88, 0.61, 2.07], [6.92, 2.87, 7.65], [7.24, 0.58, 8.31], [9.0, 3.65, 6.23], [3.08, 5.3, 9.55], [3.06, 7.97, 8.88], [3.47, 1.08, 6.3], [0.86, 2.1, 0.62], [0.52, 5.79, 9.78], [3.1, 6.23, 4.95], [3.39, 3.9, 4.52], [8.1, 1.33, 3.51], [4.48, 7.26, 7.08], [8.16, 0.58, 1.16], [5.95, 1.8, 9.74], [2.37, 3.21, 8.96], [6.24, 8.14, 8.66], [1.04, 4.52, 4.98], [3.85, 7.2, 2.69], [8.32, 6.94, 9.24], [2.92, 8.72, 4.97], [8.51, 8.61, 7.41], [9.55, 8.22, 1.12], [3.68, 1.35, 0.56], [8.14, 4.74, 8.51], [1.27, 3.19, 2.9], [0.57, 0.74, 2.71], [3.0, 4.9, 2.31], [5.07, 7.66, 4.79], [0.61, 6.8, 4.75], [4.83, 6.6, 0.3], [4.92, 0.34, 4.37], [8.82, 3.63, 3.64], [4.67, 0.03, 8.32], [8.99, 4.1, 1.16], [7.03, 2.81, 1.8], [2.21, 2.98, 6.44], [1.26, 8.28, 3.07], [6.94, 2.99, 5.19], [9.3, 6.26, 6.84], [9.69, 0.34, 8.99], [4.75, 3.8, 0.75], [2.61, 1.55, 4.22], [5.53, 5.41, 5.48], [2.13, 7.11, 1.09], [6.82, 5.31, 0.99], [6.31, 6.52, 3.17], [5.96, 4.14, 3.32], [4.33, 2.43, 8.24]]}}, "density": {"method": "The volume that VASP's r²SCAN gave after the learned potential's quench.", "known_error": "Against 31 measured amorphous metals it was 3% high on average, and its root-mean-square error in a change was 9%.", "g_per_cm3": 8.23}}